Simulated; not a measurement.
{"formula": "YbAsO4", "space_group": "I4_1/amd", "property": "a calculation that gave no result", "of": {"calculation": "the dielectric response"}, "method": {"name": "the dielectric response, for the crystal as relaxed in r²SCAN", "program": "dft"}, "notes": ["Perturbation theory here doesn't take r²SCAN with spin. So this calculation moves atoms for the vibrations and the Born charges, and takes the electronic permittivity from HSE06, or failing that from PBEsol. It also repeats the whole in PBEsol, for comparison.", "The remaining notes are on the crystal's structure and ground state.", "r²SCAN binds trivalent Yb too weakly, by about 0.6 eV for each Yb atom beyond its usual error, and divalent YbCl₂ by 0.4, in our tests against measurement. It also puts Yb's filled 4f levels too high, which narrows the gap of a compound of divalent Yb or closes it.", "Beside the open 4f shell of trivalent Ce, Eu or Yb, the gap in r²SCAN usually opens at the 4f levels, and was 4 to 8 times too narrow in our tests on five oxides.", "With spin–orbit coupling a gap in r²SCAN is usually too narrow, so it needn't be nearer the real one than the gap without.", "r²SCAN can choose the wrong magnetic order, or give one to a crystal that really has none."], "caution": "The crystal's structure or ground state is in some doubt; see the notes after the results.", "structure": {"origin_choice": 2, "cell": {"a": 6.985, "c": 6.245}, "sites": [["Yb", "4a", 0, 0.75, 0.125], ["As", "4b", 0, 0.25, 0.375], ["O", "16h", 0, 0.0676, 0.198]], "relaxed_in": "r²SCAN", "starting_structure": "a measured one from the Crystallography Open Database"}, "ground_state": {"method": "r²SCAN", "program": "dft", "energy_above_hull_meV_per_atom": 0, "magnetic_order": "antiferromagnetic", "kind_of_order_is_decided_in_this_method": false}, "notes_on_the_results": {"notes": ["The electrons did not reach self-consistency.", "The remaining notes are on the crystal's structure and ground state.", "The magnetic order is undecided, since the states that were compared may fill their orbitals differently."]}, "run_times": {"this_calculation": ["r²SCAN single point with Berry-phase polarisation (24 atoms, 196 k-points, spin-polarised): 6.2 min on 16 vCPUs (AMD EPYC).", "r²SCAN single point with Berry-phase polarisation, with its SCF unconverged, 2 runs (24 atoms, 196 k-points, spin-polarised): 9.6 to 23 min each on 16 vCPUs (AMD EPYC).", "Together these used 10 vCPU-hours."]}}